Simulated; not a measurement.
{"formula": "BaCaCo2F8", "space_group": "P-1", "property": "electric field gradients and quadrupole couplings", "method": {"name": "r²SCAN+U (U = 2.3 eV on Co)", "program": "dft", "known_error": "In our tests on 74 crystals, none a known magnet or with a U, 83 quadrupole couplings lay typically 10% from the measured ones, but small ones can be far off, and in four salts with nearly degenerate d orbitals Fe's Mössbauer splittings were mostly 1.6 to 3 times too large."}, "notes": ["The gradients are for atoms at rest. Vzz is the tensor's principal value of largest size. A coupling is the size of eQVzz/h, for the isotope's tabulated quadrupole moment Q (Stone, IAEA, INDC(NDS)-0833, 2021). A site's number counts its element's sites in the structure's order.", "The gradients are those of the magnetic state, whose order, uneven filling of the orbitals or slight distortion can give a site a gradient or an asymmetry that the structure's symmetry forbids. Where it makes a site's atoms differ, the largest is given. An NQR line leaves out the hyperfine field of that order, which would split it.", "The remaining notes are on the crystal's structure and ground state.", "In our tests on five chlorides and bromides, the gap in r²SCAN with a U was up to 1.5 eV too narrow. We have tested no fluoride, whose gap may be several eV too narrow.", "r²SCAN+U can choose the wrong magnetic order, or give one to a crystal that really has none."], "caution": "Some of these results are doubtful; see the notes after them.", "structure": {"cell": {"a": 4.018, "b": 5.278, "c": 8.448, "alpha": 84.27, "beta": 89.78, "gamma": 82.49}, "sites": [["Ba", "1a", 0, 0, 0], ["Ca", "1b", 0, 0, 0.5], ["Co", "2i", 0.4321, 0.4559, 0.6911], ["F", "2i", 0.0641, 0.701, 0.3106], ["F", "2i", 0.121, 0.7631, 0.7399], ["F", "2i", 0.4461, 0.2611, 0.4898], ["F", "2i", 0.447, 0.2822, 0.9082]], "relaxed_in": "r²SCAN+U (U = 2.3 eV on Co)", "starting_structure": "a calculated one from the Alexandria database"}, "values": {"sites": {"Ba": {"Vzz_1e21_V_per_m2": 7.6, "asymmetry": 0.85, "isotope": "137Ba", "quadrupole_coupling_size_MHz": 43.4, "highest_NQR_line_MHz": 24.1}, "Ca": {"Vzz_1e21_V_per_m2": 2.1, "asymmetry": 0.85, "isotope": "43Ca", "quadrupole_coupling_size_MHz": 2.08, "highest_NQR_line_MHz": 0.411}, "Co": {"Vzz_1e21_V_per_m2": -4.3, "asymmetry": 0.89, "Vzz_axis": "at 29° to its shortest bond (to F)", "isotope": "59Co", "quadrupole_coupling_size_MHz": 43.6, "highest_NQR_line_MHz": 8.55}, "F1": {"Vzz_1e21_V_per_m2": 5.59, "asymmetry": 0.52}, "F2": {"Vzz_1e21_V_per_m2": 5.28, "asymmetry": 0.55}, "F3": {"Vzz_1e21_V_per_m2": -3.6, "asymmetry": 0.52}, "F4": {"Vzz_1e21_V_per_m2": 6.0, "asymmetry": 0.3}}}, "ground_state": {"method": "r²SCAN+U", "program": "dft", "energy_above_hull_meV_per_atom": 82, "magnetic_order": "antiferromagnetic"}, "notes_on_the_results": {"notes": ["By Löwdin's projections, Co's d orbitals hold 7.18 electrons, and dxy + dx²−y² − (dxz + dyz)/2 − dz² is −0.05, with z along the axis of Vzz. These counts move charge from anions to cations, so they compare only between sites with like neighbours, and to about 0.03 electron. A positive imbalance makes Vzz more positive, but uneven p orbitals, which aren't counted, often outweigh it.", "Where the asymmetry is near 1, Vzz's sign and axis say little.", "The remaining notes are on the crystal's structure and ground state.", "The electrons with a U may settle in several states, and this is the lowest that a search found in this cell."]}, "run_times": {"this_property": ["r²SCAN+U single point with electric field gradients (24 atoms, 120 k-points, spin-polarised): 43 s on 16 vCPUs (AMD EPYC).", "r²SCAN+U single point (24 atoms, 120 k-points, spin-polarised): 48 s on 16 vCPUs (AMD EPYC).", "Together these used 24 vCPU-minutes."]}}